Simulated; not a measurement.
{"formula": "CsCuCdF6", "space_group": "Imma", "property": "band gap", "method": {"name": "HSE06, without phonons or spin–orbit coupling", "program": "dft", "known_error": "In our tests on 44 magnetic insulators of 3d metals, HSE06 missed the measured gap, mostly an edge of absorption, by 0.7 eV on average, and was usually too wide."}, "notes": ["HSE06's band edges were sought on its k-mesh, at points where the ground state's bands lie at or near their edges, and where its own levels pointed to a narrower gap. So a place that symmetry doesn't fix is usually taken from those bands, and is only rough.", "Excitations within a partly filled d shell can absorb light far below this gap.", "Coordinates of k are in the reciprocal axes of the conventional cell.", "The remaining notes are on the crystal's structure and ground state.", "r²SCAN can choose the wrong magnetic order, or give one to a crystal that really has none."], "values": {"band_gap_eV": 3.1, "gap_type": "indirect, but nearly direct", "valence_top_at": "zone-boundary point k = (0.5, 0, 0.5)", "conduction_bottom_at": "near k = (0.57, 0, 0)", "least_direct_gap_eV": 3.12, "least_direct_gap_at": "zone-boundary point k = (0.5, 0, 0.5)"}, "structure": {"cell": {"a": 7.484, "b": 7.66, "c": 10.278}, "sites": [["Cs", "4e", 0, 0.25, 0.6037], ["Cu", "4c", 0.25, 0.25, 0.25], ["Cd", "4a", 0, 0, 0], ["F", "4e", 0, 0.25, 0.2606], ["F", "4e", 0, 0.25, 0.9001], ["F", "16j", 0.2405, 0.0769, 0.1208]], "relaxed_in": "r²SCAN", "starting_structure": "a calculated one from the Alexandria database"}, "ground_state": {"method": "r²SCAN", "program": "dft", "energy_above_hull_meV_per_atom": 0, "band_gap_eV": 1.29, "magnetic_order": "antiferromagnetic"}, "run_times": {"this_property": ["HSE06 single point with band energies (18 atoms, 3×3×3 k-mesh, bands at 6 k-points, spin-polarised): 59 s on 16 vCPUs (Intel Xeon)."]}}